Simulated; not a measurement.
{"material": "amorphous B₀.₈Ge₀.₂O₁.₆ on Si", "family": "amorphous insulators on silicon, germanium and other cubic channels", "design": {"channel": "Si", "host": "B", "guest": "Ge", "share": 0.2, "nitrogen": 0}, "what": "one periodic stack of amorphous B₀.₈Ge₀.₂O₁.₆ and Si(001), with two interfaces", "formula": "B44Ge11O104Si88", "method": "A stack is periodic, with two abrupt interfaces on Si(001), and has no native oxide, interlayer, hydrogen or fixed charge. The insulator has just enough extra anions to take the electrons of the faces' cut bonds. The insulator was melted and quenched between the faces by the learned potential PET-MAD, with every mass set to 25 u, under restraints that keep the channel whole, its back bonds free of anions, the anions apart and the film unpolarised. Then r²SCAN relaxed it for up to about eight steps at one k-point, with the channel's inner planes held, and lined up the two sides by the potentials at their atoms. The insulator's edges are medians over 6 cells of the glass alone, which PET-MAD quenched and r²SCAN relaxed. They are from PBE0 with 1/ε∞ of exact exchange, in one snapshot of PET-MAD's zero-point and 300 K vibrations. The channel's edges are HSE06's at r²SCAN's lattice, with the valence edge raised as spin–orbit coupling raises r²SCAN's. The code is our DFT code, but for the channel's lattice and spin–orbit shift and the glass's ε∞, which are VASP's.", "check_against_measurements": {"summary": "This method failed its check, against internal photoemission from one group on 12 channels and photoemission from seven groups on silicon. Between channels, a change in the insulator's conduction edge over the channel's valence edge was 0.68 eV off (root mean square), where 0.5 was allowed and predicting no change gives 0.70. A change of insulator was 0.69 eV off for electrons, against 0.64, and 0.87 for holes, against 0.92. Without silica, both were about twice as far off as predicting no change. Against internal photoemission, the conduction edges of insulators other than silica lay 0.5 eV too low on silicon, on average, and 0.5 eV too high on germanium. Barriers for holes were 0.7 eV too high on average, and Al₂O₃'s and HfO₂'s on silicon 0.9 to 2.3 eV too high. Nine of the alloy channels weren't compared, SiGe among them. The channel's gap, which the barrier for electrons subtracts, is unchecked, as are the density, the permittivity and the bonds.", "properties": {}}, "caveats": ["The potential feels no long-range field, and it sets where the ions near the interface end up, and so the interface's dipole. Melting eight pairs again in r²SCAN moved their mean barriers by up to 0.7 eV, and the standard errors leave that out.", "A stack has a gap if r²SCAN gives it over 0.3 eV at its one k-point. The others are averaged in, and the mean is unsound if they are the majority.", "By our own rule, a cell is partly crystallised if its cations' strongest Bragg peak is over half a perfect crystal's. Glassy ones have 0.15 to 0.4 of it, and some lie between.", "The hybrid's gaps of these glasses can miss those of real films by about 2 eV either way. Silica's is 9.9 eV against a measured 8.9 (Afanas'ev and Stesmans, 2000)."], "this_stack": {"electron_barrier_ev": null, "hole_barrier_ev": null, "r2scan_gap_at_one_k_point_ev": 0.018}, "mean_of_all_stacks": {"electron_barrier_ev": null, "hole_barrier_ev": null, "percent_with_a_gap": 40.0}, "partly_crystallised": false, "strongest_bragg_peak_of_the_cations": 0.183, "mean_atom_of_the_channel_faces": {"bonds_to_insulator_anions": 2.125, "bonds_to_insulator_cations": 0.0, "bonds_along_the_face": 0.0, "share_with_under_four_bonds": 0.0}, "largest_force_left_ev_angstrom": 0.71, "quench_ps": 14.1, "structure_from_learned_potential": {"lattice_angstrom": [[10.88, 0.0, 0.0], [0.0, 10.88, 0.0], [0.0, 0.0, 34.131]], "sites_fractional": [["Si", 0.0269, 0.0197, 0.3928], ["Si", 0.2323, 0.2272, 0.4023], ["Si", 0.9863, 0.4813, 0.3989], ["Si", 0.2718, 0.7797, 0.3958], ["Si", 0.4815, 0.9768, 0.39], ["Si", 0.7769, 0.2778, 0.3967], ["Si", 0.5259, 0.5251, 0.3963], ["Si", 0.7279, 0.7366, 0.3978], ["Si", 0.1281, 0.3711, 0.3598], ["Si", 0.3705, 0.1286, 0.3571], ["Si", 0.1334, 0.8801, 0.3542], ["Si", 0.3753, 0.6271, 0.3589], ["Si", 0.6308, 0.3803, 0.3577], ["Si", 0.8768, 0.1287, 0.3577], ["Si", 0.6234, 0.8667, 0.3538], ["Si", 0.8778, 0.627, 0.3603], ["Si", 0.0026, 0.2525, 0.3183], ["Si", 0.2544, 0.005, 0.3159], ["Si", 0.0011, 0.7503, 0.3193], ["Si", 0.2495, 0.4995, 0.3201], ["Si", 0.502, 0.2523, 0.3195], ["Si", 0.7506, 0.0012, 0.3188], ["Si", 0.4965, 0.7446, 0.3165], ["Si", 0.7541, 0.5054, 0.3183], ["Si", 0.125, 0.125, 0.2789], ["Si", 0.375, 0.375, 0.2789], ["Si", 0.125, 0.625, 0.2789], ["Si", 0.375, 0.875, 0.2789], ["Si", 0.625, 0.125, 0.2789], ["Si", 0.875, 0.375, 0.2789], ["Si", 0.625, 0.625, 0.2789], ["Si", 0.875, 0.875, 0.2789], ["Si", 0.0, 0.0, 0.2391], ["Si", 0.25, 0.25, 0.2391], ["Si", 0.0, 0.5, 0.2391], ["Si", 0.25, 0.75, 0.2391], ["Si", 0.5, 0.0, 0.2391], ["Si", 0.75, 0.25, 0.2391], ["Si", 0.5, 0.5, 0.2391], ["Si", 0.75, 0.75, 0.2391], ["Si", 0.125, 0.375, 0.1992], ["Si", 0.375, 0.125, 0.1992], ["Si", 0.125, 0.875, 0.1992], ["Si", 0.375, 0.625, 0.1992], ["Si", 0.625, 0.375, 0.1992], ["Si", 0.875, 0.125, 0.1992], ["Si", 0.625, 0.875, 0.1992], ["Si", 0.875, 0.625, 0.1992], ["Si", 0.0, 0.25, 0.1594], ["Si", 0.25, 0.0, 0.1594], ["Si", 0.0, 0.75, 0.1594], ["Si", 0.25, 0.5, 0.1594], ["Si", 0.5, 0.25, 0.1594], ["Si", 0.75, 0.0, 0.1594], ["Si", 0.5, 0.75, 0.1594], ["Si", 0.75, 0.5, 0.1594], ["Si", 0.125, 0.125, 0.1195], ["Si", 0.375, 0.375, 0.1195], ["Si", 0.125, 0.625, 0.1195], ["Si", 0.375, 0.875, 0.1195], ["Si", 0.625, 0.125, 0.1195], ["Si", 0.875, 0.375, 0.1195], ["Si", 0.625, 0.625, 0.1195], ["Si", 0.875, 0.875, 0.1195], ["Si", 0.0025, 0.9966, 0.0783], ["Si", 0.2521, 0.2457, 0.0794], ["Si", 0.9996, 0.5021, 0.0811], ["Si", 0.2445, 0.7545, 0.0803], ["Si", 0.4983, 0.0065, 0.0783], ["Si", 0.7405, 0.2539, 0.0784], ["Si", 0.5025, 0.5013, 0.0788], ["Si", 0.7533, 0.7445, 0.0783], ["Si", 0.1091, 0.3607, 0.0458], ["Si", 0.3747, 0.1329, 0.0349], ["Si", 0.1244, 0.8682, 0.0357], ["Si", 0.3841, 0.6428, 0.0449], ["Si", 0.618, 0.3806, 0.0343], ["Si", 0.8706, 0.1245, 0.0423], ["Si", 0.6223, 0.8719, 0.0416], ["Si", 0.8866, 0.6214, 0.0376], ["Si", 0.9779, 0.2626, 0.0023], ["Si", 0.2689, 0.9811, 0.998], ["Si", 0.0429, 0.7029, 0.9942], ["Si", 0.2344, 0.4929, 0.9668], ["Si", 0.4465, 0.3045, 0.9942], ["Si", 0.7585, 0.9866, 0.0027], ["Si", 0.4733, 0.778, 0.0008], ["Si", 0.7843, 0.4749, 0.9989], ["O", 0.4095, 0.5702, 0.6558], ["B", 0.7303, 0.2452, 0.8256], ["O", 0.4937, 0.6832, 0.7094], ["B", 0.8601, 0.591, 0.5784], ["B", 0.2645, 0.2322, 0.862], ["O", 0.0579, 0.6254, 0.6458], ["O", 0.9314, 0.9647, 0.7093], ["O", 0.6429, 0.8256, 0.8555], ["B", 0.8752, 0.8295, 0.8023], ["O", 0.5624, 0.8885, 0.7016], ["B", 0.4677, 0.8048, 0.7059], ["O", 0.1196, 0.1161, 0.7764], ["B", 0.8981, 0.0901, 0.5099], ["B", 0.1625, 0.606, 0.4479], ["B", 0.5662, 0.2682, 0.9175], ["O", 0.3595, 0.1502, 0.8648], ["O", 0.3956, 0.5352, 0.4981], ["O", 0.3256, 0.5654, 0.9381], ["O", 0.0528, 0.179, 0.9718], ["O", 0.2625, 0.525, 0.4424], ["B", 0.0198, 0.0367, 0.8854], ["B", 0.6949, 0.0193, 0.581], ["O", 0.142, 0.6379, 0.4936], ["Ge", 0.2615, 0.7078, 0.5274], ["O", 0.564, 0.9143, 0.9146], ["O", 0.5897, 0.6195, 0.5179], ["O", 0.4921, 0.2729, 0.9501], ["B", 0.3724, 0.5047, 0.459], ["B", 0.1702, 0.0026, 0.7829], ["O", 0.0189, 0.9157, 0.8971], ["Ge", 0.6988, 0.1438, 0.6944], ["B", 0.615, 0.9137, 0.6667], ["O", 0.4636, 0.1934, 0.5333], ["O", 0.2217, 0.0811, 0.5436], ["O", 0.139, 0.9074, 0.7585], ["O", 0.812, 0.0023, 0.9096], ["O", 0.6164, 0.1153, 0.5749], ["Ge", 0.0086, 0.8516, 0.7356], ["B", 0.2816, 0.0393, 0.5765], ["B", 0.5471, 0.8758, 0.8763], ["B", 0.3192, 0.6573, 0.9098], ["O", 0.7622, 0.3564, 0.5597], ["O", 0.847, 0.493, 0.6038], ["B", 0.3176, 0.9705, 0.6996], ["O", 0.1269, 0.5118, 0.5914], ["B", 0.4697, 0.6328, 0.5093], ["O", 0.0537, 0.7374, 0.7032], ["O", 0.2534, 0.2489, 0.7102], ["Ge", 0.1374, 0.3649, 0.7223], ["O", 0.1913, 0.7273, 0.4318], ["Ge", 0.925, 0.1359, 0.6075], ["O", 0.5219, 0.1601, 0.4688], ["B", 0.0709, 0.7479, 0.5025], ["O", 0.7873, 0.1375, 0.8163], ["Ge", 0.6649, 0.0337, 0.9246], ["O", 0.4047, 0.0568, 0.5838], ["B", 0.2497, 0.5319, 0.5892], ["O", 0.3619, 0.0602, 0.7237], ["O", 0.6429, 0.2856, 0.6814], ["B", 0.4928, 0.1222, 0.5646], ["O", 0.5415, 0.7049, 0.9662], ["O", 0.6082, 0.8229, 0.6386], ["O", 0.7054, 0.2164, 0.4336], ["O", 0.8037, 0.7599, 0.901], ["O", 0.6085, 0.3729, 0.9005], ["B", 0.8792, 0.0578, 0.826], ["O", 0.3731, 0.8789, 0.9849], ["O", 0.021, 0.0637, 0.5143], ["O", 0.4726, 0.4716, 0.437], ["O", 0.6535, 0.1041, 0.7406], ["O", 0.7726, 0.3191, 0.8546], ["O", 0.123, 0.123, 0.408], ["O", 0.8835, 0.9543, 0.8034], ["B", 0.05, 0.5988, 0.6074], ["B", 0.5281, 0.678, 0.9274], ["O", 0.2202, 0.6857, 0.8888], ["Ge", 0.5547, 0.175, 0.7737], ["O", 0.048, 0.5552, 0.4347], ["O", 0.4089, 0.7456, 0.5109], ["O", 0.9668, 0.6551, 0.5821], ["B", 0.5458, 0.2147, 0.5039], ["O", 0.6651, 0.0673, 0.9749], ["B", 0.0839, 0.7332, 0.6649], ["O", 0.247, 0.0, 0.6681], ["O", 0.1382, 0.4151, 0.9409], ["O", 0.6042, 0.6941, 0.5838], ["O", 0.1528, 0.5933, 0.9921], ["O", 0.9854, 0.0549, 0.6475], ["O", 0.8572, 0.1608, 0.691], ["B", 0.6236, 0.8086, 0.5994], ["O", 0.107, 0.464, 0.8737], ["O", 0.4382, 0.8972, 0.8581], ["O", 0.8184, 0.0351, 0.5861], ["O", 0.7857, 0.4907, 0.8953], ["O", 0.6154, 0.6149, 0.908], ["O", 0.6286, 0.629, 0.4086], ["O", 0.1134, 0.3307, 0.7731], ["B", 0.7213, 0.3921, 0.8819], ["O", 0.3271, 0.4024, 0.9923], ["O", 0.8797, 0.3788, 0.4119], ["O", 0.6543, 0.9013, 0.5746], ["O", 0.2113, 0.0361, 0.9573], ["B", 0.5659, 0.379, 0.6736], ["O", 0.6687, 0.0256, 0.6593], ["O", 0.5072, 0.0531, 0.8021], ["O", 0.8504, 0.897, 0.9781], ["O", 0.1926, 0.2401, 0.8299], ["O", 0.9161, 0.7728, 0.7688], ["B", 0.928, 0.0588, 0.6835], ["O", 0.9776, 0.9381, 0.4288], ["Ge", 0.3868, 0.0249, 0.8341], ["O", 0.5649, 0.4832, 0.6963], ["O", 0.5872, 0.0428, 0.4167], ["O", 0.6317, 0.2822, 0.8033], ["B", 0.1621, 0.3952, 0.9009], ["O", 0.2163, 0.9636, 0.6005], ["O", 0.1432, 0.8199, 0.5263], ["B", 0.0971, 0.0997, 0.5448], ["B", 0.1425, 0.2286, 0.794], ["B", 0.3455, 0.186, 0.7276], ["B", 0.7591, 0.7848, 0.864], ["O", 0.4299, 0.7144, 0.9052], ["B", 0.717, 0.5572, 0.9221], ["B", 0.4113, 0.4649, 0.6334], ["O", 0.2938, 0.6368, 0.5712], ["Ge", 0.8792, 0.8817, 0.4641], ["B", 0.6057, 0.1424, 0.4404], ["O", 0.351, 0.8486, 0.7048], ["O", 0.2546, 0.9765, 0.8106], ["B", 0.6573, 0.6463, 0.5507], ["O", 0.8221, 0.0058, 0.491], ["O", 0.2501, 0.3084, 0.8933], ["O", 0.8529, 0.1997, 0.5222], ["O", 0.878, 0.3622, 0.9851], ["O", 0.9999, 0.7382, 0.9501], ["O", 0.9577, 0.7659, 0.4888], ["B", 0.8259, 0.3732, 0.5935], ["O", 0.8676, 0.2822, 0.6174], ["O", 0.139, 0.8217, 0.643], ["O", 0.38, 0.8795, 0.409], ["O", 0.7795, 0.6216, 0.5494], ["O", 0.3319, 0.4494, 0.6032], ["Ge", 0.8989, 0.861, 0.9282], ["O", 0.0507, 0.1571, 0.5771], ["O", 0.9698, 0.0845, 0.8519], ["O", 0.6521, 0.2779, 0.5078], ["O", 0.2992, 0.2759, 0.4386], ["Ge", 0.0672, 0.6284, 0.8756], ["B", 0.2005, 0.929, 0.6385], ["B", 0.4888, 0.5802, 0.6875], ["O", 0.7427, 0.5518, 0.9609], ["B", 0.1183, 0.1115, 0.9454], ["O", 0.0855, 0.1204, 0.9071], ["O", 0.8324, 0.76, 0.8322], ["O", 0.4918, 0.3716, 0.641], ["B", 0.7531, 0.2725, 0.5306], ["O", 0.7628, 0.8065, 0.4388], ["O", 0.6052, 0.1612, 0.9008], ["O", 0.4311, 0.2487, 0.75]]}, "structure_after_r2scan": {"lattice_angstrom": [[10.88, 0.0, 0.0], [0.0, 10.88, 0.0], [0.0, 0.0, 34.131]], "sites_fractional": [["Si", 0.0384, 0.0342, 0.3983], ["Si", 0.238, 0.2477, 0.4039], ["Si", 0.9802, 0.4825, 0.3971], ["Si", 0.2715, 0.7833, 0.3983], ["Si", 0.4802, 0.9806, 0.3946], ["Si", 0.771, 0.2832, 0.397], ["Si", 0.5272, 0.5274, 0.3967], ["Si", 0.7275, 0.7359, 0.3992], ["Si", 0.1272, 0.3759, 0.3594], ["Si", 0.3733, 0.1351, 0.3603], ["Si", 0.134, 0.8885, 0.3572], ["Si", 0.3761, 0.6327, 0.3603], ["Si", 0.6313, 0.3862, 0.3563], ["Si", 0.8796, 0.1309, 0.3612], ["Si", 0.623, 0.8725, 0.3567], ["Si", 0.8754, 0.6314, 0.3595], ["Si", 0.0028, 0.2514, 0.3191], ["Si", 0.2568, 0.0092, 0.3178], ["Si", 0.0041, 0.7556, 0.3201], ["Si", 0.2523, 0.5034, 0.3203], ["Si", 0.5032, 0.2536, 0.3197], ["Si", 0.7534, 0.0028, 0.3203], ["Si", 0.4991, 0.7484, 0.3177], ["Si", 0.7559, 0.5077, 0.3175], ["Si", 0.125, 0.125, 0.2789], ["Si", 0.375, 0.375, 0.2789], ["Si", 0.125, 0.625, 0.2789], ["Si", 0.375, 0.875, 0.2789], ["Si", 0.625, 0.125, 0.2789], ["Si", 0.875, 0.375, 0.2789], ["Si", 0.625, 0.625, 0.2789], ["Si", 0.875, 0.875, 0.2789], ["Si", 0.0, 0.0, 0.2391], ["Si", 0.25, 0.25, 0.2391], ["Si", 0.0, 0.5, 0.2391], ["Si", 0.25, 0.75, 0.2391], ["Si", 0.5, 0.0, 0.2391], ["Si", 0.75, 0.25, 0.2391], ["Si", 0.5, 0.5, 0.2391], ["Si", 0.75, 0.75, 0.2391], ["Si", 0.125, 0.375, 0.1992], ["Si", 0.375, 0.125, 0.1992], ["Si", 0.125, 0.875, 0.1992], ["Si", 0.375, 0.625, 0.1992], ["Si", 0.625, 0.375, 0.1992], ["Si", 0.875, 0.125, 0.1992], ["Si", 0.625, 0.875, 0.1992], ["Si", 0.875, 0.625, 0.1992], ["Si", 0.0, 0.25, 0.1594], ["Si", 0.25, 0.0, 0.1594], ["Si", 0.0, 0.75, 0.1594], ["Si", 0.25, 0.5, 0.1594], ["Si", 0.5, 0.25, 0.1594], ["Si", 0.75, 0.0, 0.1594], ["Si", 0.5, 0.75, 0.1594], ["Si", 0.75, 0.5, 0.1594], ["Si", 0.125, 0.125, 0.1195], ["Si", 0.375, 0.375, 0.1195], ["Si", 0.125, 0.625, 0.1195], ["Si", 0.375, 0.875, 0.1195], ["Si", 0.625, 0.125, 0.1195], ["Si", 0.875, 0.375, 0.1195], ["Si", 0.625, 0.625, 0.1195], ["Si", 0.875, 0.875, 0.1195], ["Si", 0.0027, 0.9953, 0.0787], ["Si", 0.2529, 0.2454, 0.0802], ["Si", 0.9991, 0.5038, 0.081], ["Si", 0.2403, 0.7552, 0.0803], ["Si", 0.4984, 0.0069, 0.079], ["Si", 0.7407, 0.2538, 0.0786], ["Si", 0.5045, 0.4976, 0.0794], ["Si", 0.7528, 0.7457, 0.0784], ["Si", 0.1118, 0.3617, 0.0469], ["Si", 0.3739, 0.1324, 0.0361], ["Si", 0.12, 0.8677, 0.0349], ["Si", 0.3831, 0.6399, 0.0481], ["Si", 0.6181, 0.3784, 0.0337], ["Si", 0.8721, 0.1242, 0.0435], ["Si", 0.6233, 0.8753, 0.0421], ["Si", 0.8825, 0.6204, 0.0375], ["Si", 0.983, 0.2588, 0.0036], ["Si", 0.2711, 0.9778, 0.0001], ["Si", 0.033, 0.7041, 0.9938], ["Si", 0.2352, 0.4991, 0.9681], ["Si", 0.4405, 0.3062, 0.9967], ["Si", 0.7531, 0.9964, 0.0036], ["Si", 0.4758, 0.7726, 0.0039], ["Si", 0.7868, 0.4697, 0.9992], ["O", 0.3592, 0.5324, 0.6679], ["B", 0.713, 0.2038, 0.832], ["O", 0.4637, 0.6318, 0.72], ["B", 0.8215, 0.5649, 0.591], ["B", 0.2467, 0.24, 0.8545], ["O", 0.0727, 0.6434, 0.6464], ["O", 0.9022, 0.9719, 0.723], ["O", 0.5949, 0.8244, 0.8677], ["B", 0.8415, 0.8163, 0.8086], ["O", 0.5417, 0.8315, 0.7066], ["B", 0.4446, 0.7546, 0.7158], ["O", 0.1073, 0.0877, 0.7807], ["B", 0.9162, 0.0482, 0.5222], ["B", 0.1669, 0.5984, 0.444], ["B", 0.5437, 0.2566, 0.9195], ["O", 0.3434, 0.1607, 0.8516], ["O", 0.3808, 0.4555, 0.4936], ["O", 0.3267, 0.5803, 0.9411], ["O", 0.0573, 0.1754, 0.9727], ["O", 0.2702, 0.5304, 0.436], ["B", 0.0206, 0.0462, 0.8904], ["B", 0.712, 0.9738, 0.5945], ["O", 0.1408, 0.6094, 0.4913], ["Ge", 0.2586, 0.6502, 0.5277], ["O", 0.546, 0.904, 0.9311], ["O", 0.562, 0.5332, 0.5265], ["O", 0.468, 0.2694, 0.9516], ["B", 0.3517, 0.4376, 0.451], ["B", 0.1492, 0.9721, 0.7896], ["O", 0.0087, 0.9326, 0.9075], ["Ge", 0.6547, 0.1002, 0.696], ["B", 0.573, 0.8655, 0.6697], ["O", 0.4851, 0.153, 0.5416], ["O", 0.2398, 0.0264, 0.5525], ["O", 0.112, 0.8753, 0.7665], ["O", 0.7851, 0.9974, 0.9092], ["O", 0.6375, 0.0695, 0.5831], ["Ge", 0.9766, 0.8418, 0.7416], ["B", 0.3074, 0.9789, 0.5826], ["B", 0.5005, 0.8594, 0.8939], ["B", 0.3219, 0.6738, 0.9137], ["O", 0.7564, 0.3087, 0.5692], ["O", 0.8294, 0.4585, 0.6128], ["B", 0.3224, 0.9338, 0.7103], ["O", 0.0805, 0.529, 0.5882], ["B", 0.4511, 0.5478, 0.5082], ["O", 0.9996, 0.7306, 0.7051], ["O", 0.2523, 0.2138, 0.7123], ["Ge", 0.116, 0.3103, 0.7138], ["O", 0.1863, 0.7282, 0.4329], ["Ge", 0.9406, 0.1047, 0.618], ["O", 0.5156, 0.1898, 0.4743], ["B", 0.0778, 0.7203, 0.5033], ["O", 0.7692, 0.0938, 0.8241], ["Ge", 0.6418, 0.0296, 0.9278], ["O", 0.4311, 0.9981, 0.5876], ["B", 0.2031, 0.5041, 0.5929], ["O", 0.3347, 0.0235, 0.7374], ["O", 0.5827, 0.2319, 0.6803], ["B", 0.5164, 0.0741, 0.5708], ["O", 0.5427, 0.6857, 0.9713], ["O", 0.5502, 0.7836, 0.6399], ["O", 0.692, 0.2302, 0.4339], ["O", 0.787, 0.7599, 0.9009], ["O", 0.6039, 0.3563, 0.9055], ["B", 0.8737, 0.0345, 0.836], ["O", 0.3703, 0.8687, 0.9888], ["O", 0.0372, 0.0153, 0.5258], ["O", 0.4723, 0.4487, 0.4316], ["O", 0.6295, 0.0666, 0.7446], ["O", 0.7584, 0.2851, 0.8587], ["O", 0.1353, 0.1393, 0.4141], ["O", 0.8991, 0.9215, 0.8213], ["B", 0.019, 0.6086, 0.6126], ["B", 0.534, 0.6668, 0.9324], ["O", 0.2266, 0.7112, 0.8932], ["Ge", 0.5347, 0.1287, 0.7808], ["O", 0.0484, 0.5526, 0.4319], ["O", 0.4029, 0.6693, 0.5081], ["O", 0.9074, 0.6524, 0.5997], ["B", 0.5608, 0.1866, 0.5114], ["O", 0.6654, 0.0841, 0.9763], ["B", 0.0674, 0.7403, 0.6718], ["O", 0.3067, 0.9641, 0.6716], ["O", 0.1554, 0.4112, 0.9403], ["O", 0.5526, 0.6773, 0.5802], ["O", 0.1439, 0.5945, 0.9919], ["O", 0.9941, 0.059, 0.6647], ["O", 0.8081, 0.1322, 0.6875], ["B", 0.593, 0.7747, 0.6023], ["O", 0.1206, 0.4922, 0.8763], ["O", 0.3976, 0.9216, 0.8799], ["O", 0.8303, 0.9928, 0.6063], ["O", 0.7766, 0.4713, 0.8937], ["O", 0.6096, 0.5983, 0.9108], ["O", 0.6287, 0.6301, 0.4123], ["O", 0.081, 0.2944, 0.7647], ["B", 0.7123, 0.3681, 0.884], ["O", 0.3278, 0.4141, 0.9962], ["O", 0.8755, 0.3821, 0.4124], ["O", 0.6758, 0.8552, 0.5873], ["O", 0.2215, 0.0378, 0.9592], ["B", 0.5073, 0.3297, 0.6776], ["O", 0.6244, 0.9783, 0.6631], ["O", 0.4866, 0.0014, 0.8073], ["O", 0.8375, 0.9003, 0.9788], ["O", 0.1568, 0.2499, 0.8272], ["O", 0.8735, 0.7685, 0.7729], ["B", 0.9039, 0.0512, 0.6925], ["O", 0.9929, 0.9587, 0.4366], ["Ge", 0.3622, 0.006, 0.8393], ["O", 0.5184, 0.4287, 0.7025], ["O", 0.57, 0.0516, 0.4253], ["O", 0.6113, 0.2349, 0.8106], ["B", 0.1723, 0.4068, 0.8993], ["O", 0.2474, 0.8998, 0.6078], ["O", 0.1483, 0.7715, 0.5326], ["B", 0.1149, 0.0425, 0.5565], ["B", 0.117, 0.2092, 0.7917], ["B", 0.3305, 0.1513, 0.7353], ["B", 0.7129, 0.784, 0.868], ["O", 0.44, 0.7256, 0.9103], ["B", 0.7159, 0.5396, 0.9215], ["B", 0.3439, 0.4302, 0.6446], ["O", 0.2861, 0.5592, 0.5684], ["Ge", 0.895, 0.8736, 0.4656], ["B", 0.5927, 0.1605, 0.4442], ["O", 0.3343, 0.811, 0.7211], ["O", 0.2272, 0.9449, 0.8197], ["B", 0.6164, 0.5995, 0.5559], ["O", 0.8371, 0.9801, 0.4995], ["O", 0.249, 0.317, 0.8862], ["O", 0.8767, 0.1496, 0.5425], ["O", 0.8824, 0.3577, 0.9868], ["O", 0.981, 0.7374, 0.9506], ["O", 0.9691, 0.7523, 0.4887], ["B", 0.8291, 0.3391, 0.6004], ["O", 0.9022, 0.2597, 0.6204], ["O", 0.1324, 0.8436, 0.6643], ["O", 0.3779, 0.8839, 0.4129], ["O", 0.7388, 0.5823, 0.562], ["O", 0.2465, 0.4241, 0.6198], ["Ge", 0.878, 0.8634, 0.9286], ["O", 0.0755, 0.0871, 0.5915], ["O", 0.9609, 0.0905, 0.8585], ["O", 0.6845, 0.1994, 0.5146], ["O", 0.2975, 0.315, 0.4415], ["Ge", 0.0825, 0.6533, 0.8718], ["B", 0.23, 0.9003, 0.6471], ["B", 0.4475, 0.5319, 0.6971], ["O", 0.7524, 0.5413, 0.9595], ["B", 0.1294, 0.1124, 0.9465], ["O", 0.1031, 0.125, 0.9077], ["O", 0.7609, 0.7563, 0.8317], ["O", 0.422, 0.3323, 0.6477], ["B", 0.7684, 0.2158, 0.543], ["O", 0.7777, 0.8079, 0.4382], ["O", 0.566, 0.1456, 0.9025], ["O", 0.4139, 0.2119, 0.7587]]}, "definitions": "The barrier for holes is the channel's valence edge less the insulator's, and that for electrons is the insulator's conduction edge less the channel's. By our own rule, the glass's valence edge passes over one filled level for every 20 anions, which in oxides usually puts it 0.2 to 0.7 eV under the highest, and with nitrogen can put it further. Its conduction edge passes over up to as many empty levels that are spread over fewer than ten atoms.", "notes_on_the_results": {"why_null": "Most of this design's stacks have no gap, so charge can cross their interfaces and pin the line-up. The mean barriers are left null, as are those of each stack with no gap."}, "run_times": ["r²SCAN and HSE06 on the channel's crystal in our DFT code (8 atoms): 26 s on 16 vCPUs (Intel Xeon).", "melt, quench and vibrations of the glass with PET-MAD, 6 runs (130 atoms): 2,185 to 4,788 s each on 4 vCPUs (AMD EPYC, Intel Xeon).", "r²SCAN relaxation of the glass in our DFT code, 6 runs (130 atoms): 280 to 979 s each on 16 vCPUs (AMD EPYC, Intel Xeon).", "levels of the glass in our DFT code, once with HSE06 and twice with dielectric-dependent PBE0, 6 runs (130 atoms): 328 to 1,250 s each on 16 vCPUs (AMD EPYC, Intel Xeon).", "melt and quench of the insulator on the channel with PET-MAD, 10 runs (247 atoms): 1,044 to 1,626 s each on 16 vCPUs (AMD EPYC).", "r²SCAN relaxation of the stack in our DFT code, 10 runs (247 atoms): 166 to 711 s each on 16 vCPUs (AMD EPYC, Intel Xeon)."]}